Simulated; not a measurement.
{"formula": "NdScO3", "space_group": "Pnma", "property": "the elastic constants, and the bulk, shear and Young's moduli, in a hybrid", "method": {"name": "small strains in a hybrid, starting from the crystal as relaxed in HSEsol", "program": "dft", "run_in": "HSEsol", "as_run": ["The DFT code strained the relaxed crystal in HSEsol. Its stresses are corrected for a coarse k-mesh by runs of r²SCAN."], "in_general": "The crystal is strained slightly along each independent direction, in the hybrid that relaxed it and its own magnetic order. Each cell's atoms are relaxed on a coarse k-mesh, and r²SCAN's change of stress on a fine one corrects for that, except in a magnetic or correlated insulator, or where a strain nearly closes r²SCAN's gap. The moduli are Hill's means at 0 K. The DFT code relaxes the crystal and each strained cell's atoms, and gives the stresses. Our own scripts combine them and fit the constants.", "caveats": ["Our PAW files hold the 4f electrons of Nd in the core, as those of a trivalent ion, so its 4f moments and levels are left out unless a method treats that shell by name."]}, "notes": ["The DFT code strained the relaxed crystal in HSEsol. Its stresses are corrected for a coarse k-mesh by runs of r²SCAN."], "values": {"bulk_modulus_in_GPa": 185, "shear_modulus_in_GPa": 93, "Young's_modulus_in_GPa": 239}, "structure": {"cell": {"a": 5.748, "b": 7.94, "c": 5.528}, "sites": [["Nd", "4c", 0.0567, 0.25, 0.4841], ["Sc", "4a", 0, 0, 0], ["O", "4c", 0.4597, 0.25, 0.6083], ["O", "8d", 0.2006, 0.5574, 0.6995]], "relaxed_in": "HSEsol", "starting_structure": "a measured one from the Crystallography Open Database"}, "notes_on_the_results": {"notes": ["Elastic constants in GPa (atoms relaxed under strains of about 1%, x along a and y in the plane of a and b): C₁₁ = 306, C₁₂ = 123, C₁₃ = 139, C₂₂ = 280, C₂₃ = 121, C₃₃ = 310, C₄₄ = 93.8, C₅₅ = 91.4, C₆₆ = 113.", "A polycrystal, by Hill's mean: bulk modulus 185 GPa, shear modulus 93.2 GPa, Young's modulus 239 GPa, Poisson's ratio 0.28.", "Held at the hybrid's lattice and not its own, and with its atoms relaxed, r²SCAN gives a bulk modulus of 196 GPa and a shear modulus of 93.0 GPa."]}, "run_times": {"this_calculation": ["r²SCAN relaxation in a fixed cell for the elastic constants, 7 runs (20 atoms, 72 k-points): from 17 s (6 steps) to 35 s (5 steps) on 16 vCPUs, summing to 3.0 min.", "HSEsol relaxation in a fixed cell for the elastic constants, 6 runs (20 atoms, 18 k-points): from 78 s (3 steps) to 3.0 min (4 steps) on 16 vCPUs, summing to 12 min.", "r²SCAN single point for the elastic constants, 12 runs (20 atoms): from 5 s (18 k-points) to 20 s (72 k-points) on 4 vCPUs, summing to 2.1 min.", "Together these used 4.3 vCPU-hours."]}}